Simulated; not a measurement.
{"formula": "Sr3Th3UN8", "space_group": "R-3m", "property": "band gap", "method": {"name": "HSE06, without phonons or spin–orbit coupling, but for the values that name the coupling", "program": "dft", "known_error": "In our three tests on gaps that end in an empty f level, HSE06 without spin–orbit coupling lay 0 to 1.1 eV above the measured optical gap."}, "notes": ["The change that spin–orbit coupling makes to the gap is from HSE06 made self-consistent with it.", "The remaining notes are on the crystal's structure and ground state.", "In our tests against measurement, r²SCAN bound U₂N₃ too strongly, by 0.12 to 0.15 eV per atom, though it had UN's formation energy right."], "structure": {"cell": {"a": 7.321, "c": 18.124}, "sites": [["Sr", "9d", 0.5, 0, 0.5], ["Th", "9e", 0.5, 0, 0], ["U", "3a", 0, 0, 0], ["N", "6c", 0, 0, 0.2623], ["N", "18h", 0.1502, 0.8498, 0.0619]], "relaxed_in": "r²SCAN", "starting_structure": "a calculated one from the Alexandria database"}, "values": {"band_gap_eV": 2.34, "gap_type": "direct", "valence_top_at": "Γ", "conduction_bottom_at": "Γ", "least_direct_gap_eV": 2.34, "band_gap_with_spin_orbit_eV": 1.96, "least_direct_gap_with_spin_orbit_eV": 1.96}, "ground_state": {"method": "r²SCAN", "program": "dft", "energy_above_hull_meV_per_atom": 34, "band_gap_eV": 1.49, "band_gap_with_spin_orbit_eV": 1.09, "magnetic_order": "none"}, "run_times": {"this_property": ["HSE06 single point, 2 runs (15 atoms): 25 s (16 k-points) and 85 s (4×4×4 k-mesh) on 16 vCPUs (Intel Xeon).", "HSE06+SOC single point (15 atoms, 16 k-points): 3.9 min on 16 vCPUs (Intel Xeon).", "Together these used 92 vCPU-minutes."]}}